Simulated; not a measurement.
{"formula": "AlO(OH)", "space_group": "Pmn2_1", "property": "the elastic constants, and the bulk, shear and Young's moduli", "method": {"name": "small strains, starting from the crystal as relaxed in PBEsol", "program": "our DFT code", "run_in": "PBEsol", "as_run": ["Our DFT code strained the relaxed crystal, in PBEsol."], "in_general": "The cell is strained slightly along each independent direction, its atoms are relaxed, and the elastic constants are read from the stresses, in the ground state's own method and magnetic order. The moduli are Hill's means for a dense polycrystal at 0 K. They say how a perfect crystal gives at first, and nothing of when it yields or breaks. Our DFT code, VASP or ABINIT gives the forces and stresses, and our own scripts fit the constants to them. Outside our DFT code they also relax the atoms, and they correct VASP's stress for its cutoff."}, "notes": ["Our DFT code strained the relaxed crystal, in PBEsol."], "structure": {"cell": {"a": 2.841, "b": 4.198, "c": 4.709}, "sites": [["Al", "2a", 0, 0.2311, 0], ["O", "2a", 0, 0.0057, 0.3461], ["O", "2a", 0, 0.4956, 0.6452], ["H", "2a", 0, 0.2894, 0.5127]], "relaxed_in": "PBEsol", "starting_structure": "a measured one from the Crystallography Open Database"}, "values": {"bulk_modulus_in_GPa": 177, "shear_modulus_in_GPa": 147, "Young's_modulus_in_GPa": 346}, "notes_on_the_results": {"notes": ["Elastic constants in GPa (atoms relaxed under strains of about 1%, x along a and y in the plane of a and b): C₁₁ = 411, C₁₂ = 76.3, C₁₃ = 94.0, C₂₂ = 362, C₂₃ = 59.2, C₃₃ = 368, C₄₄ = 180, C₅₅ = 127, C₆₆ = 130.", "A polycrystal, by Hill's mean: bulk modulus 177 GPa, shear modulus 147 GPa, Young's modulus 346 GPa, Poisson's ratio 0.17."]}, "run_times": {"this_calculation": ["Our DFT code, PBEsol relaxation in a fixed cell for the elastic constants, 7 runs (8 atoms, 320 k-points): from 5 s (1 step) to 19 s (6 steps) on 4 vCPUs (Intel Xeon), summing to 1.8 min."]}}